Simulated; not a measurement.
{"formula": "Ca6PtAu", "space_group": "Amm2", "property": "optical response and colour of a metal", "method": {"name": "r²SCAN", "program": "dft", "known_error": "In our tests on 21 metals, its reflectance near 633 nm missed the measured one by 4 percentage points in the median, but by 19 to 28 in copper, TiN and AuAl₂, and in an earlier test by 38 in VN."}, "notes": ["The spectrum is that of independent particles, without local fields or spin–orbit coupling. The free electrons' damping isn't calculated, but taken as 0.1 eV. The transitions between bands are smeared by 0.1 eV, and their lifetimes, which would smooth peaks and dips, are left out.", "A reflectance is a flat surface's at normal incidence, and the colour is that of its mirror reflection in daylight. They and ε are means over polarisations. The film is free-standing and has that mean ε, and the sunlight is AM1.5G. The sphere is far smaller than the wavelength, and a value for a range is a mean over photon energy.", "The lowest plasmon is taken as the first energy at which ε₁ rises through zero with an ε₂ under 2, or under 5 if that zero is sharp. The strongest peak of energy loss can lie far higher. Over 8 eV ε₁ often grazes zero, so the plasmon can be many eV wide, and another zero could have counted. Its energy hasn't been tested against measurement."], "values": {"unscreened_plasma_energy_of_free_electrons_eV": 3.1, "least_unscreened_plasma_energy_over_polarisations_eV": 2.86, "polarisation_of_plasmon_and_onset": "along c", "lowest_plasmon_eV": 9.41, "interband_onset_eV": null, "reflectance_percent": {"450 nm": 56, "550 nm": 67, "633 nm": 68, "650 nm": 68}, "permittivity_at_633_nm": {"ε1": -8.5, "ε2": 8.1}, "interband_ε2": {"0.5 eV": 68, "0.75 eV": 44, "1 eV": 34, "1.25 eV": 18, "1.5 eV": 11, "2 eV": 7.6, "3 eV": 2.7, "5 eV": 3.8}, "plasmonic_quality_−ε1/ε2_at_633_nm": 1.1, "colour_CIELAB": {"L*": 85, "a*": -2, "b*": 9, "C*": 10}, "sunlight_absorbed_by_an_opaque_piece_percent": 33, "daylight_through_a_10_nm_film_percent": 52, "width_of_hyperbolic_range_eV": 0.0, "absorption_of_a_small_sphere_in_water_um2_per_um3": {"400 to 700 nm": 55, "700 to 1350 nm": 6.4}, "mean_interband_ε2_from_800_to_2500_nm": 32}, "structure": {"cell": {"a": 9.447, "b": 4.126, "c": 13.081}, "sites": [["Ca", "2a", 0, 0, 0], ["Ca", "2b", 0.5, 0, 0.1553], ["Ca", "4c", 0.1789, 0, 0.7323], ["Ca", "4c", 0.31, 0, 0.4337], ["Pt", "2a", 0, 0, 0.3409], ["Au", "2b", 0.5, 0, 0.8256]], "relaxed_in": "r²SCAN", "starting_structure": "a guess, made by putting other elements into another crystal's structure, and relaxing or resizing it with learned potentials"}, "ground_state": {"method": "r²SCAN", "program": "dft", "energy_above_hull_meV_per_atom": 11, "magnetic_order": "none"}, "notes_on_the_results": {"notes": ["The free electrons' plasma energy is 3.10 eV (2.9 along a, 2.9 along b and 3.5 along c). The plasmon is given for light polarised along c, where the crystal conducts best. That polarisation's ε₁ first rises through zero at 3.74 eV, but with an ε₂ of 2.6 that is too damped to count as a plasmon. With such a loss a zero counts only if its width is under a fifth of its energy, and this one's width is more than that energy. The lowest zero that is sharp, or has little loss, is the plasmon at 9.41 eV.", "Up to 8 eV, the mean ε₂ of the transitions between bands has a local peak of 3.8 at 5.0 eV. For light polarised along c, the ε₂ of the transitions between bands is already over 1 at 0.3 eV, the lowest energy that is looked at, so no onset is given. A clear window, in which it stays under 1 just above the plasmon, is looked for only where the plasmon lies under 5 eV.", "At 633 nm, by axis, ε is −9.4 + 10i along a, −7.7 + 9.2i along b and −8.5 + 4.8i along c. Depending on the polarisation, it reflects 67% along a, 63% along b and 74% along c, a contrast of 11 points.", "Between 0.5 and 5 eV, a small sphere of it in water absorbs with its most prominent peak at 2.88 eV, where its cross-section for each volume is 99 μm² per μm³ and ε is −3.4 + 2.5i for the polarisation that absorbs most. The sphere's plasmon needs ε₁ near −3.5 and a small ε₂.", "From 5.20 eV to 5.75 eV, ε₁ is negative for one polarisation and positive for another, and that is the widest of several such stretches. But to count as hyperbolic it has to be larger in size than ε₂ in both, and no such range is 0.05 eV wide. Within that stretch it comes nearest at 5.40 eV, where ε is −0.28 + 3.4i along a, 0.42 + 3.7i along b and 0.38 + 3.7i along c."]}, "run_times": {"this_property": ["r²SCAN single point with independent-particle optics (8 atoms, 288 k-points, 104 empty bands, k·p interpolation between the k-points): 39 min on 4 vCPUs (AMD EPYC)."]}}